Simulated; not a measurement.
{"what": "the Mo 3d XPS line, atom by atom", "series": ["the Mo 3d line in this stack, by the atom's bonds and depth, with typical atoms of the commonest and the most unlike bondings", "the Mo 3d line of Mo in each bonding at an interface, from that of the Mo electrode there, by the stack"], "stack": "amorphous SiO₂ between Mo(110) electrodes with 1.8 more O per nm²", "model": "The clean cell has 210 atoms and an area of 112 Å², with sides of 10.3 and 10.9 Å. It repeats the electrode and the oxide with no vacuum, so it's a shorted capacitor with two interfaces, whose outer planes of metal are 19.5 Å apart. The electrode is 5 atomic planes of bcc Mo(110). It has r²SCAN's lattice. The oxide has 2 O atoms beyond its formula for each interface. The learned potential PET-MAD melted the oxide and cooled it over 19 ps to its bulk's density, with springs that kept the electrode whole, the silica fully bonded and the layers from mixing. r²SCAN took the lowest of 2 such stacks, tried 14 local disturbances on it (none of the last round lowered it by over 0.06 eV), and relaxed its atoms and period. It is one model, and a real interface has many structures. A barrier comes from a straight line through the oxide's inner potentials, extended towards the metal, though in a glass they can bend. ", "method": "XPS binding energies by ΔSCF in VASP 6.6.1, with plane waves to 420 eV and PAW potentials, in the meta-GGA r²SCAN, the meta-GGA LAK and the GGA PBEsol, each self-consistent. A binding energy is the total energy with one core electron taken from one atom, less the ground state's, with the atoms held. The valence electrons relax about the hole. The hole is spherical and has no spin, and the other core electrons are frozen, so there are no multiplets, spin–orbit splittings, satellites or widths. The structures were relaxed beforehand in our DFT code's r²SCAN. The runs have the one k-point (¼, ¼, 0), 0.2 eV of Gaussian smearing and no spin. The electron goes to the Fermi level, so the cell stays neutral. The hole's periodic images are removed by this study's own model of a Gaussian charge between grounded plates, with the oxide's calculated optical permittivity. The metal's electrons screen the hole, partly on its own atom, whose gain is counted in the bands within about 1 eV of the Fermi level. Holes are made only in the metal and within about 5.5 Å of it, since in so small a cell a further one and its images can pull the oxide's conduction band down to the Fermi level. The PAW files are Mo_sv, O and Si_GW. Where mixing didn't settle, a run went on by direct minimisation, and any error from FEXCP is that first try's.", "known_errors": "Against measurements, this study's HSE06 values (r²SCAN's at metals) were off on average by 0.32 eV (28.4%) in 55 shifts of atoms at interfaces or defects (with the right sign in 50 of the 51 of 0.3 eV or more), 0.33 eV (12.1%) in 16 shifts between layers (with the right sign in 16 of the 16 of 0.3 eV or more) and 0.42 eV (42% of a typical shift of 1 eV) in 38 lines counted from another element's or from a metal's Fermi level. Our marks are 25% with nine right signs in ten for each of the first two groups, and 0.5 eV for the third. By those, the first misses. Without GeO₂'s values, whose miss led us to change Ge's PAW file, the first group was 0.29 eV (26.6%) off, and the first misses. 49 more measured values have no calculated one. A measured peak's assignment to a bonding is itself often inferred, and some were measured on another shell, as Ga's and Ge's 3d. As a test of the frozen core, HSE06's shifts between gas molecules were set against all-electron ΔSCF in PySCF: Mo 3d was, in one shift, 0.33 eV (7%) too large. The oxide's binding energies include this model's interface dipole, and are probably too high: against 18 measurements, such stacks' barriers for electrons in our DFT code's HSE06 were 0.8 eV off on average (25%) with oxidised interfaces and 1.3 eV (42%) with stoichiometric ones, mostly too low. In r²SCAN, in two stacks on Ru, a 4 × 4 mesh of k-points lowered the metal's line by 0.12 to 0.13 eV, which can be most of a metal atom's shift, and six of the oxide's by up to 0.06 eV (6% of a shift of 1 eV). In four stacks, twice the area moved eight of the oxide's lines by −0.07 to +0.12 eV. It raised most those whose hole draws part of an electron into the oxide, as happens where the barrier is low. ", "conventions": "A shift is positive where the binding energy is higher, and counts from a layer's mean line in the clean stack: Mo 3d from that of the electrode. A mean line is that of the layer's regular inner atoms, with their mean initial state and the mean screening of up to three of them. In the oxide they are those 3 to 5.5 Å from the metal, which screens them more than it would a thick film, and so unevenly that this zero is uncertain by a few tenths of an eV. A shift's initial-state part is that of the core's Kohn–Sham level in the ground state, and its final-state part is the rest, which comes from how the hole is screened. Each binding energy is calculated as a difference from the same line in a gas, and put on an absolute scale by the measured Mo 3d₅/₂ at 233.9 eV in Mo(C₅H₅)₂H₂ (as given in Wiebelhaus, Inorg. Chem.). A shift uses no measured value. Bader charges are our DFT code's, in r²SCAN, without the hole. Atoms keep their numbers in the clean stack. A depth counts from the plane that divides two layers, which an interface's own atoms can lie on either side of.", "mean_lines": [{"line": "Mo 3d", "layer": "electrode", "inner_atoms": 16, "of_which_a_hole_counts_in_the_mean": 1, "shift_eV": "the zero", "Mo 3d₅/₂ binding energy from the Fermi level, eV": {"r²SCAN": 228.07, "LAK": 228.12, "PBEsol": 228.13}, "standard_deviation_of_their_initial_state_shifts_in_PBEsol_eV": 0.02}], "atoms_with_a_hole": [{"atom": "Mo70", "place": "in the electrode's outer plane at interface 1", "bonds_angstrom": {"O207": 2.294, "Mo67": 2.517, "Si176": 2.595, "Mo58": 2.685, "Mo53": 2.727, "Mo69": 2.808, "Mo71": 2.811, "Mo54": 3.067, "Mo57": 3.123, "Mo66": 3.155}, "bader_charge": 0.2, "Mo 3d shift, eV": {"r²SCAN": -0.1, "LAK": -0.1, "PBEsol": -0.11}, "parts_of_PBEsol's_shift_eV": {"initial_state": -0.02, "final_state": -0.09}, "Mo 3d₅/₂ binding energy from the Fermi level, eV": {"r²SCAN": 227.97, "LAK": 228.02, "PBEsol": 228.02}}, {"atom": "Mo71", "place": "in the electrode's outer plane at interface 1", "bonds_angstrom": {"O182": 1.951, "Mo65": 2.62, "Mo75": 2.686, "Mo80": 2.747, "Mo51": 2.786, "Mo54": 2.801, "Mo70": 2.811, "Mo68": 3.069, "Mo49": 3.113, "Mo67": 3.146, "Mo58": 3.246}, "bader_charge": 0.43, "Mo 3d shift, eV": {"r²SCAN": 0.21, "LAK": 0.2, "PBEsol": 0.19}, "parts_of_PBEsol's_shift_eV": {"initial_state": 0.3, "final_state": -0.11}, "Mo 3d₅/₂ binding energy from the Fermi level, eV": {"r²SCAN": 228.28, "LAK": 228.32, "PBEsol": 228.32}}, {"atom": "Mo73", "place": "in the electrode's outer plane at interface 1", "bonds_angstrom": {"O117": 2.095, "O110": 2.477, "Mo72": 2.67, "Mo61": 2.706, "Mo74": 2.73, "Mo56": 2.842, "Mo69": 2.926, "Mo60": 3.145, "Mo57": 3.185}, "bader_charge": 0.45, "Mo 3d shift, eV": {"r²SCAN": 0.29, "LAK": 0.29, "PBEsol": 0.27}, "parts_of_PBEsol's_shift_eV": {"initial_state": 0.41, "final_state": -0.14}, "Mo 3d₅/₂ binding energy from the Fermi level, eV": {"r²SCAN": 228.36, "LAK": 228.41, "PBEsol": 228.39}}, {"atom": "Mo1", "place": "in the electrode's outer plane at interface 2", "bonds_angstrom": {"O124": 2.179, "O115": 2.381, "Mo7": 2.59, "Mo12": 2.657, "Mo4": 2.745, "Mo20": 2.831, "Mo2": 2.842, "Mo17": 2.847, "Mo19": 3.17, "Mo18": 3.203, "Mo16": 3.228}, "bader_charge": 0.43, "Mo 3d shift, eV": {"r²SCAN": 0.3, "LAK": 0.28, "PBEsol": 0.28}, "parts_of_PBEsol's_shift_eV": {"initial_state": 0.44, "final_state": -0.16}, "Mo 3d₅/₂ binding energy from the Fermi level, eV": {"r²SCAN": 228.37, "LAK": 228.4, "PBEsol": 228.4}}, {"atom": "Mo12", "place": "in the electrode's outer plane at interface 2", "bonds_angstrom": {"O124": 2.22, "Mo1": 2.657, "Mo18": 2.666, "Mo13": 2.686, "Mo16": 2.713, "Mo27": 2.828, "Mo8": 2.873, "Si138": 2.967, "Mo17": 3.089, "Mo2": 3.168, "Mo28": 3.236, "Mo15": 3.297}, "bader_charge": 0.31, "Mo 3d shift, eV": {"r²SCAN": 0.04, "LAK": 0.03, "PBEsol": 0.04}, "parts_of_PBEsol's_shift_eV": {"initial_state": 0.19, "final_state": -0.15}, "Mo 3d₅/₂ binding energy from the Fermi level, eV": {"r²SCAN": 228.11, "LAK": 228.15, "PBEsol": 228.16}}, {"atom": "Mo13", "place": "in the electrode's outer plane at interface 2", "bonds_angstrom": {"Si138": 2.377, "Mo9": 2.583, "Mo28": 2.641, "Mo12": 2.686, "Mo31": 2.698, "Mo2": 2.759, "Mo14": 2.828, "Mo18": 3.037, "Mo3": 3.062, "Mo29": 3.119, "Mo8": 3.121}, "bader_charge": 0.01, "Mo 3d shift, eV": {"r²SCAN": -0.37, "LAK": -0.37, "PBEsol": -0.36}, "parts_of_PBEsol's_shift_eV": {"initial_state": -0.37, "final_state": 0.01}, "Mo 3d₅/₂ binding energy from the Fermi level, eV": {"r²SCAN": 227.7, "LAK": 227.75, "PBEsol": 227.76}}, {"atom": "Mo7", "place": "in the electrode's outer plane at interface 2", "bonds_angstrom": {"O122": 2.158, "Mo19": 2.561, "Mo1": 2.59, "Mo22": 2.67, "Mo11": 2.742, "Mo16": 2.784, "Mo17": 3.017, "Mo4": 3.08, "Mo26": 3.14}, "bader_charge": 0.25, "Mo 3d shift, eV": {"r²SCAN": -0.17, "LAK": -0.19, "PBEsol": -0.16}, "parts_of_PBEsol's_shift_eV": {"initial_state": -0.02, "final_state": -0.14}, "Mo 3d₅/₂ binding energy from the Fermi level, eV": {"r²SCAN": 227.9, "LAK": 227.93, "PBEsol": 227.96}}, {"atom": "Mo11", "place": "in the electrode's outer plane at interface 2", "bonds_angstrom": {"Mo23": 2.586, "Mo26": 2.591, "Mo4": 2.699, "Mo15": 2.736, "Mo7": 2.742, "Mo10": 2.792, "Mo19": 3.042, "Mo30": 3.058, "Mo6": 3.062, "Mo8": 3.145}, "bader_charge": 0.07, "Mo 3d shift, eV": {"r²SCAN": -0.24, "LAK": -0.25, "PBEsol": -0.24}, "parts_of_PBEsol's_shift_eV": {"initial_state": -0.12, "final_state": -0.12}, "Mo 3d₅/₂ binding energy from the Fermi level, eV": {"r²SCAN": 227.83, "LAK": 227.87, "PBEsol": 227.89}}, {"atom": "Mo43", "place": "4.4 Å into the electrode from the electrode's outer plane at interface 2", "bonds_angstrom": {"Mo23": 2.724, "Mo55": 2.726, "Mo42": 2.732, "Mo26": 2.734, "Mo47": 2.735, "Mo36": 2.735, "Mo39": 2.736, "Mo58": 2.737, "Mo51": 3.116, "Mo30": 3.137, "Mo40": 3.152, "Mo38": 3.156, "Mo62": 3.164, "Mo19": 3.2}, "bader_charge": -0.01, "Mo 3d shift, eV": {"r²SCAN": 0.0, "LAK": 0.0, "PBEsol": 0.0}, "parts_of_PBEsol's_shift_eV": {"initial_state": 0.0, "final_state": 0.0}, "Mo 3d₅/₂ binding energy from the Fermi level, eV": {"r²SCAN": 228.07, "LAK": 228.12, "PBEsol": 228.12}}], "agreement_of_the_functionals_on_those_shifts": {"margin": 0.1, "all methods": {"on_each_atom's_sign": {"agree": 6, "disagree": 0, "too_close_to_tell": 3}, "on_each_pair's_order": {"agree": 29, "disagree": 0, "too_close_to_tell": 7}}, "LAK against r²SCAN": {"on_each_atom's_sign": {"agree": 6, "disagree": 0, "too_close_to_tell": 3}, "on_each_pair's_order": {"agree": 29, "disagree": 0, "too_close_to_tell": 7}, "mean_difference": -0.00778, "mean_absolute_difference_as_percent_of_the_mean_size": 4.1, "mean_absolute_difference_in_changes_between_atoms_as_percent_of_their_mean_size": 3.3}, "PBEsol against r²SCAN": {"on_each_atom's_sign": {"agree": 6, "disagree": 0, "too_close_to_tell": 3}, "on_each_pair's_order": {"agree": 29, "disagree": 0, "too_close_to_tell": 7}, "mean_difference": -0.00556, "mean_absolute_difference_as_percent_of_the_mean_size": 5.2, "mean_absolute_difference_in_changes_between_atoms_as_percent_of_their_mean_size": 5.0}}, "PBEsol's initial-state shifts of all the Mo atoms, with no hole": [{"layer": "electrode", "bonded_to": "ten Mo", "atoms": 3, "mean_eV": -0.14, "range_eV": [-0.18, -0.12]}, {"layer": "electrode", "bonded_to": "14 Mo", "atoms": 48, "mean_eV": -0.01, "range_eV": [-0.1, 0.06]}, {"layer": "electrode", "bonded_to": "ten Mo and one O", "atoms": 5, "mean_eV": 0.09, "range_eV": [-0.02, 0.3]}, {"layer": "electrode", "bonded_to": "ten Mo, one O and one Si", "atoms": 2, "mean_eV": 0.1, "range_eV": [0.02, 0.19]}, {"layer": "electrode", "bonded_to": "ten Mo and one Si", "atoms": 3, "mean_eV": -0.28, "range_eV": [-0.37, -0.2]}, {"layer": "electrode", "bonded_to": "nine Mo and one O", "atoms": 4, "mean_eV": 0.02, "range_eV": [-0.03, 0.14]}, {"layer": "electrode", "bonded_to": "nine Mo and two O", "atoms": 1, "mean_eV": 0.44}, {"layer": "electrode", "bonded_to": "nine Mo, one O and one Si", "atoms": 1, "mean_eV": 0.02}, {"layer": "electrode", "bonded_to": "eight Mo and one O", "atoms": 4, "mean_eV": 0.0, "range_eV": [-0.07, 0.08]}, {"layer": "electrode", "bonded_to": "eight Mo and two O", "atoms": 1, "mean_eV": 0.27}, {"layer": "electrode", "bonded_to": "eight Mo, one O and one Si", "atoms": 3, "mean_eV": 0.01, "range_eV": [-0.02, 0.03]}, {"layer": "electrode", "bonded_to": "seven Mo and two O", "atoms": 4, "mean_eV": 0.27, "range_eV": [0.16, 0.41]}, {"layer": "electrode", "bonded_to": "six Mo and two O", "atoms": 1, "mean_eV": 0.3}], "median minutes for one hole on 32 CPUs, with each functional starting from the last one's orbitals": {"PBEsol": 9.2, "r²SCAN": 5.1, "LAK": 4.4}, "run_times": ["single points of the ground state in VASP, in PBEsol, then r²SCAN, then LAK (210 atoms): 1,301 s on 32 vCPUs (AMD EPYC).", "single points with a core hole in VASP, in PBEsol, then r²SCAN, then LAK, 9 runs (210 atoms): 825 to 1,969 s each on 32 vCPUs (AMD EPYC, Intel Xeon)."]}